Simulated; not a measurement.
{"formula": "ScPO4", "space_group": "I4_1/amd", "property": "effective masses", "method": {"name": "r²SCAN without spin–orbit coupling or phonons, as the bare bands' conductivity masses, averaged over each edge's carriers at 300 K", "program": "The DFT code and BoltzTraP2 26.3.1", "known_error": "We have no test on bands as narrow as its electrons', whose masses depend strongly on the functional, and whose real carriers often hop as small polarons, while in our tests the holes' masses of nine semiconductors were 13% off HSE06's."}, "notes": ["A carrier's mass is the harmonic mean over directions.", "The distance to the next band is the least at one k-point, among the states within 0.1 eV of the edge.", "Coordinates of k are in the reciprocal axes of the conventional cell.", "The remaining notes are on the crystal's structure and ground state.", "The gap in r²SCAN is typically 20 to 30% too narrow, by our tests."], "structure": {"origin_choice": 2, "cell": {"a": 6.591, "c": 5.793}, "sites": [["Sc", "4a", 0, 0.75, 0.125], ["P", "4b", 0, 0.25, 0.375], ["O", "16h", 0, 0.0698, 0.2066]], "relaxed_in": "r²SCAN", "starting_structure": "a measured one from the Crystallography Open Database"}, "values": {"electron_mass_mₑ": 4.3, "electron_masses_by_direction_mₑ": {"in the ab plane": 3.0, "along c": 22}, "electron_density_of_states_mass_mₑ": 18, "effective_density_of_conduction_states_at_300_K_per_cm3": 1.8e+21, "conduction_bottom_at": "near k = (0.57, 0.43, 0.43)", "distance_to_the_next_conduction_band_eV": 0.0, "hole_mass_mₑ": 2.6, "hole_masses_by_direction_mₑ": {"in the ab plane": 1.9, "along c": 7.6}, "hole_density_of_states_mass_mₑ": 3.7, "effective_density_of_valence_states_at_300_K_per_cm3": 1.8e+20, "valence_top_at": "Γ", "distance_to_the_next_valence_band_eV": 0.15}, "ground_state": {"method": "r²SCAN", "program": "dft", "energy_above_hull_meV_per_atom": 0, "magnetic_order": "none"}, "run_times": {"this_property": ["r²SCAN single point with band energies, 4 runs (12 atoms, 72 k-points): from 2 s (bands at 2 k-points) to 6 s (bands at 18 k-points) on 4 vCPUs, summing to 18 s.", "r²SCAN single point with band energies, 3 runs (12 atoms, 72 k-points): from 8 s (bands at 284 k-points) to 10 s (bands at 320 k-points) on 16 vCPUs (AMD EPYC), summing to 26 s.", "BoltzTraP2, band interpolation and Boltzmann transport (12 atoms, 5 bands, 443 irreducible k-points): 24 s on 4 vCPUs (Intel Xeon).", "Together these used 9.7 vCPU-minutes."]}}